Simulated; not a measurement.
{"formula": "GaI3", "space_group": "P2_1/c", "property": "relaxed structure and formation energy", "method": {"name": "r²SCAN+rVV10", "program": "our DFT code", "known_error": "On crystals of molecules or chains in our tests, it missed measured formation enthalpies by 0.07 eV per atom and volumes by 3% on average. Its competing phases and elements may have used any of our builds. Put on one zero, their energies agreed within 0.13 meV per atom in nine of ten, but about one magnetic run in fifty ended in another state."}, "notes": ["A learned potential took the relaxation's first steps, and DFT finished it. No distortion of lower symmetry was looked for, except any that an order of spins or orbitals brings, so the crystal may be unstable against one.", "The values with spin–orbit coupling rest on a further run, with no atom moved. All the others leave it out. In our tests on six compounds, our DFT code and VASP differed by 0.01 eV per atom on average in the coupling's effect on the formation energy.", "The hull is built from a list of measured and predicted phases of these elements, in the same method. Most of those were relaxed by a learned potential and then loosely by DFT, which in a few left the potential's cell as it was.", "The cohesive energy is relative to free atoms, and not to free molecules.", "A label such as I1 counts that element's sites, in the structure's order.", "Only estimates put some other structures of this formula higher, so one may still be lower. They rest on stored DFT results in our DFT code's r²SCAN+D4, shifted by a fit to the scale of our DFT code's r²SCAN+rVV10. Only the shift depends on structures that a learned potential relaxed.", "In a crystal of molecules, the gap in r²SCAN+rVV10 was typically 35 to 45% narrower than by G₀W₀ in our tests.", "With spin–orbit coupling a gap in r²SCAN+rVV10 is usually too narrow, so it needn't be nearer the real one than the gap without."], "structure": {"cell": {"a": 9.546, "b": 6.008, "c": 11.78, "beta": 107.75}, "sites": [["Ga", "4e", 0.1979, 0.0016, 0.0489], ["I", "4e", 0.0007, 0.7316, 0.3801], ["I", "4e", 0.3316, 0.2438, 0.4502], ["I", "4e", 0.3334, 0.7522, 0.7135]], "relaxed_in": "r²SCAN+rVV10", "before_relaxation": {"source": "a measured one from the Crystallography Open Database", "space_group": "P2_1/c", "cell": {"a": 9.584, "b": 6.084, "c": 11.839, "beta": 107.78}, "sites": [["Ga", "4e", 0.1979, 0.0022, 0.0491], ["I", "4e", 0.001, 0.7296, 0.3814], ["I", "4e", 0.3303, 0.2452, 0.4512], ["I", "4e", 0.3323, 0.7489, 0.7124]]}}, "values": {"formation_energy_eV_per_atom": -0.543, "energy_above_hull_meV_per_atom": 0, "cohesive_energy_eV_per_atom": 2.39, "band_gap_eV": 2.46, "gap_is_direct": true, "least_direct_gap_eV": 2.46, "density_g_per_cm3": 4.65, "volume_Å3_per_atom": 40.22, "magnetic_order": "none", "formation_energy_with_spin_orbit_eV_per_atom": -0.531, "band_gap_with_spin_orbit_eV": 2.2, "least_direct_gap_with_spin_orbit_eV": 2.2, "dimensions_of_bonding": 0, "is_polar": false, "nearest_neighbours_Å": {"Ga–I": 2.49}, "neighbours": {"Ga": "4 I (1 at 2.49, 1 at 2.50 and 2 at 2.68 Å) [GaI₄ tetrahedron, angles 96 to 121°]", "I1": "2 Ga at 2.68 Å (84° apart)", "I2": "1 Ga at 2.49 Å", "I3": "1 Ga at 2.50 Å"}, "shortest_distances_of_other_pairs_Å": {"Ga–Ga": 3.6}, "lowest_mixture_of_other_formulas": [{"formula": "Ga3I7", "space_group": "Pna2_1", "share_of_atoms": 0.714, "formation_energy_eV_per_atom": -0.496, "structure_is_by_analogy": true}, {"formula": "GaI7", "space_group": "P2_1", "share_of_atoms": 0.286, "formation_energy_eV_per_atom": -0.24, "structure_is_by_analogy": true}], "energy_above_that_mixture_meV_per_atom": -119}, "measured": ["Measured at an unlisted temperature: a = 9.584 Å, b = 6.084 Å, c = 11.839 Å and β = 107.78° (Zeitschrift für Kristallographie 219, 88, 2004; COD 8103999). The relaxed volume is 2.1% smaller. In the measured cell, the relaxed fractional coordinates put every atom within 0.03 Å of its measured place.", "The measured enthalpy of formation is −0.619 eV per atom, at 298 K, taken here to be of the form with space group P2_1/c (quoted by Wikipedia).", "The measured melting point is 485 K (quoted by Wikipedia).", "A measured enthalpy of formation is usually for about 298 K, and from the elements in their standard states. It includes zero-point motion and the heat that the compound and its elements take up from 0 K, which a calculated formation energy leaves out.", "Measured on GaI3 (phase not stated): cohesive energy 2.15 eV per atom (heats of formation).", "Measured: density 4.5 g/cm³ (monoclinic, 298 K).", "Measured: formation enthalpy -239 kJ/mol, or -0.619 eV per atom (at 298 K).", "Measured: formation enthalpy -0.619 eV per atom (at 298 K).", "Measured: formation enthalpy -239 kJ/mol (at 298 K).", "Measured: volume 41.08 Å³/atom (diffraction)."], "notes_on_the_results": {"notes": ["Through its 4 I, Ga shares an edge with 1 Ga.", "The strongest bonds, judged by their lengths, form separate Ga₂I₆ groups, and the shortest contact between those is I–I at 4.09 Å.", "The formation energy is relative to α-Ga and solid I₂.", "No moments survive from a start with parallel spins.", "The band gap is direct, at Γ. The conduction bands are as low at the zone-boundary point k = (0.5, 0, 0), to within 0.01 eV. Here k is in the reciprocal axes of the conventional cell."]}, "run_times": {"relaxation_and_ground_state": ["Our DFT code, r²SCAN+rVV10 single point (16 atoms, 18 k-points, spin-polarised): 14 s on 16 vCPUs (Intel Xeon).", "Our DFT code, r²SCAN+rVV10 single point (16 atoms, 12 k-points): 9 s on 4 vCPUs (AMD EPYC).", "Our DFT code, r²SCAN+rVV10 relaxation, 2 runs (16 atoms): 14 s (60 k-points, 2 steps) and 25 s (18 k-points, 7 steps) on 16 vCPUs (Intel Xeon).", "Our DFT code, r²SCAN+rVV10 single point with band energies, 2 runs (16 atoms, 18 k-points): 10 s (bands at 26 k-points) and 34 s (bands at 55 k-points) on 16 vCPUs (Intel Xeon).", "Our DFT code, r²SCAN+rVV10+SOC single point with band energies, 2 runs (16 atoms, 12 k-points): 15 s (with a search for the band edges over many further k-points) and 23 s (bands at 12 k-points) on 16 vCPUs (Intel Xeon).", "Together these used 37 vCPU-minutes."]}}